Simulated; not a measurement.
{"subject": "a clean grain boundary", "material": "Rh (fcc)", "boundary": "Σ9 (111)/(-1-15)[1-10] asymmetric tilt boundary", "method": "Plane-wave PAW DFT in our DFT code, at 0 K, without vibrations or spin–orbit coupling. The cell is a periodic bicrystal of 36 atoms, with two equivalent boundaries about 13 Å apart. r²SCAN relaxed its atoms (to 0.01 eV/Å, from a shaken start in place of the program's test for saddles) and its third vector, with the other two held at r²SCAN's bulk lattice. The boundary's energy is the bicrystal's excess over the perfect crystal, on the same k-points in the plane. The work of separation is the energy to part one boundary into two faces in the same repeat, so it has no plastic work and no larger reconstruction. The faces are as the cut leaves them, and may keep part of the boundary. r²SCAN relaxed the faces on a coarser mesh, and their energy is on the bicrystal's. The values in PBEsol and RPBE are single points on r²SCAN's structures, scaled evenly to each method's own bulk volume. The bicrystal's mesh has 190 k-points, a Gaussian smearing of 0.15 eV is extrapolated to none, and the smooth cutoff's middle is 450 eV in r²SCAN, 450 eV in PBEsol and 450 eV in RPBE. The search for lower electronic states was on for these energies.", "search": "Potentials only proposed the structures. 1,412 trials, many with annealing, varied the grains' slide and the boundary's number of atoms, in repeats of up to 3 coincidence cells. Most ran on the learned potential NEP89, and the learned potential PET-MAD ranked the best. The first two searches, which were independent, ended on the same energy. r²SCAN relaxed 4 candidates, and this is the lowest that ended soundly, or the simplest within 0.003 J/m² plus 0.7% of it. The cut is the weakest that the potential found among 15 flat and wavy ones, with the two weakest compared in r²SCAN.", "lab_check": "This sort missed its lab check, of clean boundaries in metals. The median of three of our higher-energy boundaries stood for a polycrystal. The energies were measured hot, and ours are at 0 K. Works of separation are unchecked.", "our_tests": "These are of samples from all our crystals. Of 62 boundaries searched again, about three times as long and from other seeds, 4 fell by 3 to 5% in energy and no other by over 1%. In 30, grains 1.7 times as thick changed the energy by 1.3% on average (at most 6.5%), and the excess volume by 0.03 Å (10% of its mean). Relaxing 13 again, with no symmetry and the program's own tolerances and test for saddles, left 12 within 0.5%, while one grain of the other transformed. On six, VASP's r²SCAN was within 3% of our DFT code's in the work of separation, and in the energy within 4%, or 0.003 J/m² for a twin of 0.02.", "geometry": {"disorientation_deg": 38.9, "lower_grain's_directions": {"x": "[1-10]", "y": "[11-2]"}, "r²SCAN_lattice_constants_A": [3.801, 3.801, 3.801], "in_series": ["the misorientation of the (114) twin, on other planes through [1-10], at 35.3° (the plane's inclination to (114))"]}, "boundary_energy_J_m2": {"r²SCAN": 1.243, "PBEsol": 1.372, "RPBE": 1.116}, "work_of_separation_J_m2": {"r²SCAN": 3.75, "PBEsol": 4.02, "RPBE": 2.92}, "agreement": "The methods agree on the sign of the boundary's energy, and span 21% of r²SCAN's value. The methods agree on the sign of the work of separation, and span 29% of r²SCAN's value.", "r²SCAN_form": {"about": "A bond joins atoms within 3.24 Å. An atom is disturbed if its nearest shells, of twelve or more atoms, lie, as a root mean square, over a tenth of the shortest bond from their places in either grain. A hole's radius is the distance from its middle to the nearest nucleus. Counts are for one boundary.", "excess_volume_A3_per_A2": 0.22, "repeat_in_coincidence_cells": 1, "repeat's_area_A2": 18.8, "the_boundary's_plane_is": "no mirror or glide plane", "disturbed_atoms_per_nm2": 32.0, "net_bonds_missing_per_nm2": 21.3, "bonds_cut_in_separation_per_nm2": 32.0, "shortest_distances_A": {"bicrystal": {"Rh–Rh": 2.49}, "bulk": {"Rh–Rh": 2.69}}, "roomiest_hole's_radius_A": {"bicrystal": 2.02, "bulk": 1.9}}, "r²SCAN_sites": {"about": "The 7 most disturbed of the boundary's unlike sites, and then the bulk's.", "columns": ["element", "height_over_the_boundary_A", "in_each_repeat", "bonds", "shortest_bond_A", "mean_bond_A", "voronoi_volume_A3", "bader_charge_e"], "rows": [["Rh", -1.25, 1, 11, 2.59, 2.67, 14.1, -0.03], ["Rh", 0.74, 1, 10, 2.49, 2.6, 13.6, -0.02], ["Rh", 1.12, 1, 11, 2.6, 2.72, 14.9, 0.0], ["Rh", -1.29, 1, 11, 2.49, 2.66, 13.9, 0.0], ["Rh", -1.06, 1, 11, 2.64, 2.72, 15.1, 0.0], ["Rh", 1.88, 1, 10, 2.56, 2.67, 15.0, 0.02], ["Rh", 2.76, 1, 12, 2.59, 2.68, 13.6, -0.01], ["Rh", "bulk", null, 12, 2.69, 2.69, 13.7, 0.0]]}, "r²SCAN_other_forms": [{"repeat_in_coincidence_cells": 1, "boundary_energy_J_m2": 1.343, "excess_volume_A3_per_A2": 0.18}], "r²SCAN_structure": {"about": "The relaxed bicrystal, in Cartesian Å. One boundary lies at z = 13.39, and the other at about 0.", "cell": [[2.687, 0.0, 0.0], [1.344, 6.982, 0.0], [1.344, 0.161, 26.781]], "atoms": ["Rh 2.69 0.78 1.07", "Rh 2.69 5.47 1.26", "Rh 1.34 3.04 1.30", "Rh 2.69 7.00 3.37", "Rh 1.34 4.66 3.42", "Rh 2.69 2.31 3.44", "Rh 4.03 6.22 5.59", "Rh 2.69 3.88 5.59", "Rh 1.34 1.54 5.63", "Rh 2.69 5.44 7.77", "Rh 1.34 3.11 7.81", "Rh 2.69 0.76 7.81", "Rh 4.03 4.67 9.96", "Rh 2.69 2.33 9.98", "Rh 2.69 6.96 10.03", "Rh 2.69 3.94 12.10", "Rh 1.34 1.51 12.14", "Rh 4.03 6.20 12.33", "Rh 2.69 2.49 14.13", "Rh 2.69 5.14 14.51", "Rh 1.34 0.64 15.27", "Rh 4.03 3.37 16.15", "Rh 4.03 5.90 16.78", "Rh 2.69 1.49 17.49", "Rh 2.69 4.11 18.32", "Rh 2.69 6.67 18.99", "Rh 4.03 2.26 19.68", "Rh 4.03 4.88 20.50", "Rh 2.69 0.47 21.19", "Rh 2.69 3.03 21.86", "Rh 2.69 5.65 22.69", "Rh 4.03 1.25 23.40", "Rh 4.03 3.77 24.03", "Rh 4.03 6.50 24.91", "Rh 2.69 2.00 25.67", "Rh 2.69 4.65 26.06"]}, "notes_on_the_results": {"doubts": ["In r²SCAN the cleaved cell is spin-polarised."]}, "run_times": ["search for the boundary's low forms, on the learned potential NEP89 (in LAMMPS) and the learned potential PET-MAD, 2 runs: 386 to 414 s each on 16 vCPUs (AMD EPYC, Intel Xeon).", "r²SCAN relaxation of the bulk, in our DFT code (1 atoms): 15 s on 16 vCPUs (AMD EPYC).", "r²SCAN relaxation of one form of the boundary, with single points of it and of the perfect crystal, in our DFT code, 4 runs (36 to 42 atoms): 136 to 202 s each on 16 vCPUs (AMD EPYC).", "r²SCAN single points of the bicrystal and the perfect crystal, in our DFT code, 2 runs (36 to 42 atoms): 481 to 1,148 s each on 16 vCPUs (AMD EPYC).", "search for the weakest cut, on the learned potential PET-MAD (36 atoms): 60 s on 16 vCPUs (AMD EPYC).", "r²SCAN relaxation and single point of the cleaved cell, in our DFT code, 2 runs (36 atoms): 912 to 1,066 s each on 16 vCPUs (AMD EPYC).", "PBEsol relaxation of the bulk, in our DFT code (1 atoms): 12 s on 16 vCPUs (AMD EPYC).", "PBEsol single points of the bicrystal and the perfect crystal, in our DFT code (36 atoms): 554 s on 16 vCPUs (AMD EPYC).", "PBEsol single point of the cleaved cell, in our DFT code (36 atoms): 183 s on 16 vCPUs (AMD EPYC).", "RPBE relaxation of the bulk, in our DFT code (1 atoms): 13 s on 16 vCPUs (AMD EPYC).", "RPBE single points of the bicrystal and the perfect crystal, in our DFT code (36 atoms): 606 s on 16 vCPUs (AMD EPYC).", "RPBE single point of the cleaved cell, in our DFT code (36 atoms): 181 s on 16 vCPUs (AMD EPYC)."]}